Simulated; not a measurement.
{"formula": "Sr3Al2O5Cl2", "space_group": "P2_12_12_1", "property": "band gap under pressure", "method": {"name": "r²SCAN, from cells of slightly less and more volume with the shape and atoms relaxed, at 0 K", "program": "dft", "known_error": "In our tests of r²SCAN on nine mostly stiff crystals without moments, the gap's dE/d ln V was on average 1.0 eV from the measured one and its dE/dP 7 meV per GPa, though a soft crystal's error per GPa can be many times that."}, "notes": ["The remaining notes are on the crystal's structure and ground state.", "The gap in r²SCAN is typically 20 to 30% too narrow, by our tests."], "structure": {"cell": {"a": 9.423, "b": 9.415, "c": 9.426}, "sites": [["Sr", "4a", -0.0027, 0.2377, 0.4111], ["Sr", "4a", 0.0889, 0.9815, 0.7481], ["Sr", "4a", 0.2369, 0.5888, 0.4888], ["Al", "4a", 0.0984, 0.0929, 0.1004], ["Al", "4a", 0.0956, 0.8988, 0.4064], ["O", "4a", 0.0016, 0.9797, 0.9925], ["O", "4a", 0.0196, 0.4972, 0.9894], ["O", "4a", 0.0161, 0.7361, 0.3569], ["O", "4a", 0.1429, 1.0073, 0.2614], ["O", "4a", 0.2445, 0.8563, 0.5126], ["Cl", "4a", 0.1831, 0.2883, 0.6882], ["Cl", "4a", 0.2047, 0.6764, 0.8008]], "relaxed_in": "r²SCAN", "starting_structure": "a measured one from the Crystallography Open Database"}, "values": {"gap_slope_with_pressure_meV_per_GPa": 58.1, "gap_slope_with_log_volume_eV": -5.02, "least_direct_gap_slope_with_log_volume_eV": -5.02, "hydrostatic_bulk_modulus_GPa": 86.4}, "ground_state": {"method": "r²SCAN", "program": "dft", "energy_above_hull_meV_per_atom": 0, "band_gap_eV": 4.96, "magnetic_order": "none"}, "notes_on_the_results": {"notes": ["With 2% less and more volume (steps of 0.02 in ln V), and the shape and atoms relaxed, the pressure changes by +1.80 and −1.66 GPa, which is a bulk modulus of 86.4 GPa. Each 1% of volume changes a by 0.34%, b by 0.34% and c by 0.33%.", "The r²SCAN gap changes by +100 meV when squeezed and by −101 meV when stretched, so dE/d ln V is −5.02 eV and dE/dP is 58.1 meV per GPa.", "The gap stays direct, so the least direct gap has nearly the same slope."]}, "run_times": {"this_property": ["r²SCAN relaxation in a fixed cell, 6 runs (48 atoms, 54 k-points): from 26 s (1 step) to 72 s (5 steps) on 16 vCPUs (AMD EPYC), summing to 5.7 min.", "r²SCAN single point with band energies, 3 runs (48 atoms, 3×3×3 k-mesh, bands at 64 k-points): 76 s to 1.8 min each on 16 vCPUs, summing to 4.4 min.", "Together these used 2.7 vCPU-hours."]}}